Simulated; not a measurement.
{"formula": "Ge4Se3S", "space_group": "P-1", "property": "a dopant's or impurity's charge states, levels and formation energy", "of": {"defect": "C on Se's site", "site": ["Se", "2i", 0.3033, 0.2989, 0.3545]}, "series": ["Guests on Se's site in Ge4Se3S (P-1)", "C on Se's site in different crystals"], "results": {"r²SCAN+rVV10": {"method": {"name": "r²SCAN+rVV10 supercell at one k-point, searched from several starting structures in PBEsol, corrected for its size, and set against HSE06's band edges, with the energies of the states that are stable or nearly so from a larger supercell of 144 atoms at four k-points", "program": "VASP 6.6.1 for the supercells and the alignment of the band edges, and our DFT code for the host's permittivities, gap in HSE06 and competing phases, with our own scripts for the search, the relaxations and the size correction", "known_error": "As it's run here, against 16 measured levels of s and p elements on a site (12 in Si or Ge), this method was 0.09 eV off on average, or 7% of the gap (34% at worst), where guessing mid-gap is 31% off. That passed our mark. It gave no value for 2 more. The tests of the method as it's run here weren't blind: the calculation, and our rules for which values count, were refined after results on those cases had been seen, though nothing was fitted to them. Formation energies were checked only for 8 interstitial 3d metals in Si, and were 0.43 eV (16%) from measured ones on average, and mostly too low.", "formation_energies": "They are VASP's, all raised by 0.04 eV, which is our DFT code's difference from it on single points at a charge of −2, each with its own elements. That is because VASP's PAW files here are lighter."}, "values": {"host_band_gap_in_HSE06_eV": 1.46, "stable_charges": [0, -1, -2], "further_charges_may_be_stable": true, "transition_levels": [{"charges": "0/-1", "above_valence_band_eV": 0.25, "below_conduction_band_eV": 1.2}, {"charges": "-1/-2", "above_valence_band_eV": 0.29, "below_conduction_band_eV": 1.16}], "formation_energy_with_fermi_level_at_valence_band_top_eV": {"0": 3.56, "-1": 3.81, "-2": 4.11}, "formation_energy_with_fermi_level_in_mid_gap_eV": 2.65, "growth_for_these_energies": {"favours_the_defect": "most", "chemical_potentials_from_elements_at_0_K_eV": {"C": 0.0, "Se": -0.48}, "in_equilibrium_with": ["the phases into which the crystal would decompose, in its place", "elemental C", "elemental Ge", "solid GeSe from Alexandria"]}, "unpaired_electrons": {"0": 0, "-1": 1, "-2": 0}}, "bader_charges": {"method": "Bader's partition of r²SCAN+rVV10's density in our DFT code, on VASP's structures and spins, in units of e. They are usually much smaller than formal charges.", "by_the_cell's_charge": {"0": {"guest": -1.31, "atom_that_it_replaces": -0.68, "nearest_neighbours": [{"element": "Ge", "count": 3, "mean_charge": 0.88, "in_the_perfect_crystal": 0.72}]}, "−1": {"guest": -1.46, "atom_that_it_replaces": -0.68, "nearest_neighbours": [{"element": "Ge", "count": 4, "mean_charge": 0.78, "in_the_perfect_crystal": 0.73}]}, "−2": {"guest": -1.52, "atom_that_it_replaces": -0.68, "nearest_neighbours": [{"element": "Ge", "count": 4, "mean_charge": 0.75, "in_the_perfect_crystal": 0.73}]}}}, "second_code": {"method": "Our DFT code repeated the stable states in r²SCAN+rVV10 as single points on VASP's structures and spins, with its own PAW files and its own energies of the elements. It then searched each for a lower electronic state, with the spin free and the atoms held. The structures, the band edges, any change in a larger supercell and any hydrogen-like estimate are taken from the first calculation, so those aren't checked.", "levels_above_valence_band": {"(0/−1)": {"VASP_eV": 0.25, "dft_eV": 0.3, "difference_as_percent_of_the_gap": 3.2}, "(−1/−2)": {"VASP_eV": 0.29, "dft_eV": 0.3, "difference_as_percent_of_the_gap": 0.2}}, "formation_energy_from_the_elements_in_mid_gap": {"VASP_eV": 3.1, "dft_eV": 3.14, "difference_as_percent": 1.2}, "search_by_charge": {"0": "It found no state more than 0.05 eV lower.", "−1": "It found no state more than 0.05 eV lower.", "−2": "It found no state more than 0.05 eV lower."}}}, "HSE06": {"method": {"name": "HSE06 supercell at one k-point, with the atoms relaxed from where r²SCAN+rVV10 left them after a search in PBEsol, and corrected for its size, with r²SCAN+rVV10's changes of energy in a larger supercell of 144 atoms at four k-points", "program": "Our DFT code, after the semilocal runs in VASP 6.6.1, with our own scripts for the search, the relaxations and the size correction", "known_error": "As it's run here, against 18 measured levels of s and p elements on a site (13 in Si or Ge), this method was 0.08 eV off on average, or 9% of the gap (36% at worst), and mostly too high, where guessing mid-gap is 32% off. That passed our mark. The tests of the method as it's run here weren't blind: the calculation, and our rules for which values count, were refined after results on those cases had been seen, though nothing was fitted to them."}, "values": {"host_band_gap_eV": 1.46, "stable_charges": [0, -1, -2], "further_charges_may_be_stable": true, "transition_levels": [{"charges": "0/-1", "above_valence_band_eV": 0.24, "below_conduction_band_eV": 1.22, "doubt": "One of its states may have a widely spread carrier, so it is less sure"}, {"charges": "-1/-2", "above_valence_band_eV": 0.46, "below_conduction_band_eV": 1.01, "doubt": "Its hole may be widely spread, which in so small a cell makes it too deep"}]}}, "DD-RSH-CAM": {"method": {"name": "DD-RSH-CAM supercell at one k-point, with the atoms relaxed from where r²SCAN+rVV10 left them after a search in PBEsol, and corrected for its size, with r²SCAN+rVV10's changes of energy in a larger supercell of 144 atoms at four k-points", "program": "Our DFT code, after the semilocal runs in VASP 6.6.1, with our own scripts for the search, the relaxations and the size correction", "known_error": "As it's run here, against 16 measured levels of s and p elements on a site (13 in Si or Ge), this method was 0.10 eV off on average, or 10% of the gap (42% at worst), and mostly too high, where guessing mid-gap is 31% off. That passed our mark. It gave no value for 2 more. The tests of the method as it's run here weren't blind: the calculation, and our rules for which values count, were refined after results on those cases had been seen, though nothing was fitted to them."}, "values": {"host_band_gap_eV": 1.41, "stable_charges": [0, -1, -2], "further_charges_may_be_stable": true, "transition_levels": [{"charges": "0/-1", "above_valence_band_eV": 0.19, "below_conduction_band_eV": 1.23, "doubt": "One of its states may have a widely spread carrier, so it is less sure"}, {"charges": "-1/-2", "above_valence_band_eV": 0.48, "below_conduction_band_eV": 0.93, "doubt": "Its hole may be widely spread, which in so small a cell makes it too deep"}]}}}, "formation_energy_from_the_elements_in_mid_gap": {"about": "The guest comes from its element at 0 K, and any atom that it replaces returns to its own, so no compound limits their chemical potentials. The Fermi level is in the middle of HSE06's gap, and each method has its own lowest charge there. The elements have r²SCAN's structures and magnetic orders in each method, but for weak moments and moves worth under 0.05 eV, and any change that r²SCAN found in a larger supercell is added in each. Unless it's noted otherwise, the r²SCAN and rev-vdW-DF2 values are VASP's, shifted by our DFT code's difference from it on single points in r²SCAN. The HSE06 value comes from the same code and supercells as its levels, with no dispersion forces. The rev-vdW-DF2 value comes from single points in VASP on r²SCAN's structures and spins, at each charge within 0.5 eV of the lowest in r²SCAN. HSE06's and rev-vdW-DF2's formation energies haven't been checked against measurements.", "r²SCAN+rVV10": {"program": "VASP, shifted towards our DFT code", "charge": -2, "energy_eV": 3.14}, "HSE06": {"program": "our DFT code", "charge": -2, "energy_eV": 3.32, "by_charge_with_fermi_level_at_valence_band_top_eV": {"0": 4.08, "−1": 4.32, "−2": 4.78}}, "rev-vdW-DF2": {"program": "VASP, shifted towards our DFT code", "charge": -2, "energy_eV": 3.26}, "agreement": {"on_the_sign": "they agree", "spread_eV": 0.18, "spread_as_percent_of_the_mean_size": 6}}, "explaining_quantities": {"about": "These are for the first supercell, and the charges that came out stable, except those whose energy is only an estimate. Each functional relaxes from the last one's structure, and stops once it's predicted to gain under 8 meV more (16 in r²SCAN, after its first step), so distances may be a few hundredths of an Å off its own minimum, or still the last one's. One k-point can split bonds that should be equal, by as much as 6% for a soft centre in a narrow gap, and so a splitting of that size doesn't show a real distortion. A guest's move off its site may be false too. Orbitals are Kohn–Sham ones at the supercell's one k-point, which misses the band edges, and count from that functional's own valence-band top with no correction for the cell's charge, so they aren't transition levels. The nearest atoms needn't all be bonded.", "host_band_edges_on_r²SCAN+rVV10's_structure_with_the_mean_potentials_aligned": {"r²SCAN+rVV10": {"valence_band_top_eV": 0.0}, "HSE06": {"valence_band_top_eV": -0.16, "conduction_band_bottom_eV": 1.3}}, "host_static_permittivity_in_r²SCAN_principal_values": [17.0, 17.6, 21.9], "r²SCAN+rVV10": {"moments_and_shares": "within VASP's atomic spheres", "nearest_atoms_of_the_replaced_atom_Å": {"Ge": [2.56, 2.57, 2.57]}, "by_charge": {"0": {"nearest_atoms_Å": {"Ge": [1.83, 2.01, 2.02]}, "guest_off_its_site_Å": 0.5, "largest_move_of_a_host_atom_Å": 1.02, "the_cell's_moment_μB": 0, "highest_filled_orbital": {"eV": -0.15, "percent_on_the_guest": 3}, "lowest_empty_orbital": {"eV": 1.06, "percent_on_the_guest": 15}}, "-1": {"nearest_atoms_Å": {"Ge": [2.03, 2.04, 2.07, 2.08]}, "guest_off_its_site_Å": 0.28, "largest_move_of_a_host_atom_Å": 1.42, "the_cell's_moment_μB": 1, "moment_on_the_guest_μB": 0.06, "highest_filled_orbital": {"eV": -0.05, "percent_on_the_guest": 4}, "lowest_empty_orbital": {"eV": 0.05, "percent_on_the_guest": 6}}, "-2": {"nearest_atoms_Å": {"Ge": [2.03, 2.04, 2.06, 2.07]}, "guest_off_its_site_Å": 0.3, "largest_move_of_a_host_atom_Å": 1.47, "the_cell's_moment_μB": 0, "highest_filled_orbital": {"eV": -0.03, "percent_on_the_guest": 5}, "lowest_empty_orbital": {"eV": 1.27, "percent_on_the_guest": 0}}}}, "HSE06": {"moments_and_shares": "Hirshfeld's and Voronoi's, in our DFT code", "nearest_atoms_of_the_replaced_atom_Å": {"Ge": [2.56, 2.56, 2.57]}, "by_charge": {"0": {"nearest_atoms_Å": {"Ge": [1.81, 2.01, 2.01]}, "guest_off_its_site_Å": 0.5, "largest_move_of_a_host_atom_Å": 1.04, "the_cell's_moment_μB": 0, "highest_filled_orbital": {"eV": -0.14, "percent_on_the_guest": 3}, "lowest_empty_orbital": {"eV": 1.57, "percent_on_the_guest": 13}}, "-1": {"nearest_atoms_Å": {"Ge": [1.99, 2.06, 2.07, 2.08]}, "guest_off_its_site_Å": 0.33, "largest_move_of_a_host_atom_Å": 1.5, "the_cell's_moment_μB": 1, "moment_on_the_guest_μB": 0.09, "highest_filled_orbital": {"eV": -0.06, "percent_on_the_guest": 6}, "lowest_empty_orbital": {"eV": 0.36, "percent_on_the_guest": 9}}, "-2": {"nearest_atoms_Å": {"Ge": [2.02, 2.03, 2.05, 2.07]}, "guest_off_its_site_Å": 0.33, "largest_move_of_a_host_atom_Å": 1.48, "the_cell's_moment_μB": 0, "highest_filled_orbital": {"eV": -0.02, "percent_on_the_guest": 5}, "lowest_empty_orbital": {"eV": 1.65, "percent_on_the_guest": 1}}}}, "DD-RSH-CAM": {"moments_and_shares": "Hirshfeld's and Voronoi's, in our DFT code", "nearest_atoms_of_the_replaced_atom_Å": {"Ge": [2.56, 2.57, 2.58]}, "by_charge": {"0": {"nearest_atoms_Å": {"Ge": [1.82, 2.01, 2.02]}, "guest_off_its_site_Å": 0.5, "largest_move_of_a_host_atom_Å": 1.04, "the_cell's_moment_μB": 0, "highest_filled_orbital": {"eV": -0.13, "percent_on_the_guest": 3}, "lowest_empty_orbital": {"eV": 1.49, "percent_on_the_guest": 14}}, "-1": {"nearest_atoms_Å": {"Ge": [2.01, 2.05, 2.07, 2.07]}, "guest_off_its_site_Å": 0.33, "largest_move_of_a_host_atom_Å": 1.46, "the_cell's_moment_μB": 1, "moment_on_the_guest_μB": 0.09, "highest_filled_orbital": {"eV": -0.03, "percent_on_the_guest": 5}, "lowest_empty_orbital": {"eV": 0.4, "percent_on_the_guest": 8}}, "-2": {"nearest_atoms_Å": {"Ge": [2.02, 2.04, 2.05, 2.07]}, "guest_off_its_site_Å": 0.32, "largest_move_of_a_host_atom_Å": 1.47, "the_cell's_moment_μB": 0, "highest_filled_orbital": {"eV": -0.01, "percent_on_the_guest": 5}, "lowest_empty_orbital": {"eV": 1.6, "percent_on_the_guest": 1}}}}}, "structure": {"host": {"relaxed_in": "r²SCAN+rVV10", "relaxed_by": "our DFT code", "cell": {"a": 5.879, "b": 5.879, "c": 11.485, "alpha": 101.76, "beta": 102.22, "gamma": 100.71}, "sites": [["Ge", "2i", 0.1277, 0.246, 0.1248], ["Ge", "2i", 0.2418, 0.616, 0.6208], ["Ge", "2i", 0.2437, 0.8702, 0.3798], ["Ge", "2i", 0.3627, 0.2547, 0.8678], ["Se", "2i", 0.2075, 0.697, 0.1512], ["Se", "2i", 0.2975, 0.8064, 0.8498], ["Se", "2i", 0.3033, 0.2989, 0.3545], ["S", "2i", 0.1889, 0.2112, 0.6502]], "starting_structure": "an ordered model of a disordered alloy, made by putting other elements into a structure from the Materials Project or the Crystallography Open Database and relaxing it with the learned potential PET-OMat"}, "defect_in_r²SCAN+rVV10": {"supercell_vectors_Å": [[-11.759, 0.017, -0.021], [3.539, -2.952, -10.849], [-3.71, -11.548, 0.007]], "the_16_nearest_atoms_from_the_guest_by_charge_Å": {"0": [["Ge", -0.93, 0.75, -1.39], ["Ge", -0.23, -1.94, 0.48], ["Ge", 1.87, 0.59, 0.46], ["Se", 2.58, 0.24, -2.04], ["Se", 0.2, -2.61, -2.0], ["S", 2.0, 3.12, 0.14], ["S", -2.7, -2.58, 0.13], ["Se", -0.87, 3.05, -1.98], ["Se", -3.16, 0.22, -2.02], ["Ge", 1.78, -1.47, 2.98], ["Ge", -1.78, 1.36, 3.03], ["Se", 0.73, 1.77, 3.29], ["S", -1.71, -1.05, 3.34], ["Ge", -3.84, 0.78, 0.56], ["Ge", -1.51, 3.62, 0.58], ["S", 3.19, -2.66, 0.08]], "-1": [["Ge", -1.03, 0.83, 1.54], ["Ge", -0.43, 0.34, -1.96], ["Ge", -0.05, -2.05, 0.26], ["Ge", 2.01, 0.45, 0.25], ["S", -1.47, -1.3, 2.92], ["Se", 0.3, -2.68, -2.29], ["Se", 1.07, 1.66, 2.94], ["Se", 2.68, 0.19, -2.31], ["Ge", -3.62, 0.6, 0.23], ["Ge", -1.26, 3.45, 0.24], ["Se", -0.69, 2.91, -2.17], ["S", -2.52, -2.71, -0.1], ["Se", -3.0, 0.12, -2.19], ["S", 2.22, 3.0, -0.1], ["Ge", 2.01, -1.55, 2.77], ["S", 3.3, -2.74, -0.24]], "-2": [["Ge", -1.05, 0.84, 1.52], ["Ge", -0.41, 0.34, -1.96], ["Ge", -0.05, -2.03, 0.3], ["Ge", 2.0, 0.44, 0.3], ["Se", 2.7, 0.16, -2.26], ["Se", 0.3, -2.7, -2.26], ["S", -1.51, -1.32, 2.96], ["Se", 1.06, 1.67, 2.99], ["Ge", -3.61, 0.58, 0.21], ["Ge", -1.26, 3.44, 0.24], ["Se", -0.71, 2.93, -2.16], ["S", -2.56, -2.7, -0.07], ["Se", -3.01, 0.13, -2.2], ["S", 2.19, 3.02, -0.08], ["Ge", 1.95, -1.53, 2.82], ["S", 3.3, -2.75, -0.19]]}}}, "notes": {"on all the methods": ["Charges from 0 to −2 were calculated, in a supercell of 64 atoms whose images lie 11.8 Å apart. There, at one mean-value k-point, away from Γ, VASP relaxed 115 defect structures with PBEsol, and then, with r²SCAN+rVV10, the best at each charge that the defect held. A relaxation stops, often at its first step in the second functional, once it is predicted to gain under 4 meV more in the first or 8 meV in the second (16 after its first step), and that gain is counted. One that runs out of steps may have up to 50 meV left. The size correction (after Kumagai and Oba) uses a static permittivity of 17 to 22 by axis. Of the structures in PBEsol, 36 began from random distortions on the reported site, at charges of 0, −1 and −2. Where PBEsol left other forms near the best there, the lowest few were relaxed in r²SCAN+rVV10 too. Last, four in PBEsol began from the best structure of a nearby charge. That stage found no clearly lower state that is counted. Each of three sites of Se had its own search through the charges. The numbers here are for the site Se3, on which the defect costs least in r²SCAN+rVV10, to within 0.05 eV, at a charge of 0.", "No run was made at a positive charge, since the search stops where PBEsol shows no level of the defect's own for more holes, so such a state isn't ruled out.", "The levels on the other sites are only for information, and are from r²SCAN+rVV10's energies in the first supercell, counted from HSE06's valence-band top. On Se1 it costs 0.01 eV more in mid-gap, and has (0/−1) at 0.12 eV; (−1/−2) at 0.28 eV. On Se2 it costs 0.73 eV more in mid-gap, and has (0/−1) at 0.52 eV; (−1/−2) at 0.69 eV.", "Only the nearest neighbours are listed, so longer bonds may be left out.", "An element's sites are numbered in the order in which the structure lists them.", "Every value leaves out spin–orbit coupling, which in r²SCAN+rVV10 hardly changes the host's gap.", "The host was relaxed with its symmetry kept. On a coarser k-mesh that both codes took, VASP's gap with the supercell's PAW files differs from our DFT code's in HSE06 by −0.006 eV (−0.4%), and in DD-RSH-CAM by +0.026 eV (+1.8%).", "DD-RSH-CAM's share of exact exchange comes from the electronic permittivity in r²SCAN, and wasn't made self-consistent. Fitted to the screening in the random-phase approximation on r²SCAN's bands, its inverse range is 1.24 Å⁻¹.", "The search can still miss a lower structure. In 91 settled defects of a random sample, twelve further random starting structures at each charge that they held lowered the least energy at some Fermi level by over 0.1 eV in 11, in r²SCAN's first supercell. The median of those falls was 0.4 eV (17% of the gap), and the largest 1.9 eV. Counting unstable charges too, 27 of 424 states fell by over 0.1 eV. This record's values include no such further random structures.", "To scale any error here, 0.1 eV is 6.9% of this crystal's gap in HSE06. The tests and other runs of ours that the methods' notes cite mostly used earlier builds of the programs."], "on r²SCAN+rVV10": ["Aligned by the mean electrostatic potential, HSE06's valence-band top lies 0.16 eV below r²SCAN+rVV10's, and its conduction-band bottom 0.19 eV above r²SCAN+rVV10's, whose gap is 1.10 eV with the supercell's settings. Unless it is said below, a deep level stays put while those edges move, so its depth changes by that edge's shift.", "With r²SCAN+rVV10, VASP also relaxed the states that are stable or nearly so in a larger supercell, of 144 atoms whose images lie 15.6 Å apart, and corrected them likewise. That changed their energies by +0.02 eV at 0, −0.08 eV at −1 and +0.01 eV at −2. In that cell they and the perfect crystal were last relaxed with four k-points in place of one, which by itself changed their energies by up to 0.03 eV, except that a state with a trapped or a widely spread carrier kept one, and takes that change from a state without it. The results include those changes, while the structures and the relaxation that follows a capture are the first cell's. Any other charge takes the change of the nearest one that was repeated. Counting from the valence-band top, the first cell alone gave (0/−2) at 0.28 eV. A still larger cell might move (0/−1) by up to as much again, either way.", "At a charge of −1 the hole has a wide orbital made of the band's own states, so that hole's energy is counted from the valence-band top, and moves with it from r²SCAN to HSE06.", "At a charge of −2, it has 4 Ge at 2.03 to 2.07 Å, where Se had 3 Ge at 2.56 Å, and lies 0.3 Å off the site, and one Ge atom has moved 1.5 Å towards the defect's site. At a charge of −1, with one unpaired electron, it has 4 Ge at 2.03 to 2.08 Å, where Se had 3 Ge at 2.56 Å, and lies 0.3 Å off the site, and one Ge atom has moved 1.4 Å towards the defect's site. At a charge of 0, it has 3 Ge at 1.83 to 2.02 Å, where Se had 3 Ge at 2.56 Å, and lies 0.5 Å off the site, and one Ge atom has moved 1.0 Å towards the defect's site.", "These energies put the crystal 31 meV per atom above its competing phases of other formulas, so it is taken as level with them, which narrows the chemical potentials' range or fixes them.", "The following capture's numbers are only for information, and aren't settled, since a carrier has a wide orbital, which so small a cell confines. At a charge of −1 the defect can capture an electron from the conduction-band bottom, which frees 1.16 eV. The atoms then move, by 2.0 amu^½ Å in mass-weighted distance, and give 0.10 eV to phonons, so the emission peaks at 1.06 eV. Of that relaxation, 0.06 eV is the correction for the cell's size, mostly for the ions' polarisation beyond it. The motion and its forces are only those within the cell. They relax too little within the cell for the phonons' energy to be told from noise, but by a classical estimate the band is 0.17 eV wide at half its height at 300 K. As it came, that energy is 21 meV, for a Huang–Rhys factor of 5.1, which is only for information. The two states' parabolas cross 2.7 eV up, which is the classical barrier to capture without light. Any error in HSE06's gap passes into these energies.", "The charge −1 is stable by only 0.02 eV, which is within this method's error, so it may not be stable at all.", "The chemical potentials rest on energies at 0 K in r²SCAN+rVV10, by our DFT code, of the elements, the host and any competing phases, each relaxed within its symmetry and searched for lower magnetic states in small cells. Those phases were picked from lists of known and predicted crystals by earlier calculations and learned potentials' estimates, so one may have been missed. Unmeasured cells that seem to be only the host with a little of the guest weren't counted."], "on HSE06": ["Our DFT code then relaxed the perfect cell and four of the defect's structures in HSE06, on the same lattice but without dispersion forces. The perfect cell's atoms moved by up to 0.02 Å, which gained 0.02 eV, and the defect's structures were given the same moves beforehand. The valence-band top and the gap of 1.47 eV are HSE06's by our DFT code for the crystal's own cell, whose atoms were relaxed likewise, but on a k-mesh and with its symmetry kept. That widened the gap by 0.01 eV.", "A carrier that is widely spread in r²SCAN isn't shown to be localised in the hybrid. In so small a cell such a hole's exchange with itself and the size correction tend to make its level too deep, and it may really be shallow.", "At each structure's end our DFT code searched for a lower electronic state, with the net spin free. The atoms were held in that search, so it can miss a state that is lower only once they have moved. For the states that count it found none more than 0.03 eV lower.", "With r²SCAN+rVV10, VASP also relaxed the states that are stable or nearly so in a larger supercell, of 144 atoms whose images lie 15.6 Å apart, and corrected them likewise. That changed their energies by +0.02 eV at 0, −0.08 eV at −1 and +0.01 eV at −2. In that cell they and the perfect crystal were last relaxed with four k-points in place of one, which by itself changed their energies by up to 0.03 eV, except that a state with a trapped or a widely spread carrier kept one, and takes that change from a state without it. HSE06 wasn't run in that cell, and its energies at those charges are given the same changes. A still larger cell might move a level by up to as much again, either way. Any other charge takes the change of the nearest one that was repeated.", "As the Fermi level rises through the gap, the defect's charge goes from 0 to −1, then −2. (0/−1) lies 0.24 eV above the valence-band top and 1.22 eV below the conduction-band bottom. (−1/−2) lies 0.46 eV above the valence-band top and 1.01 eV below the conduction-band bottom. No positive state was found to be stable in the gap.", "Counting from the valence-band top, the study from r²SCAN+rVV10's energies, in HSE06's gap of 1.46 eV on r²SCAN's structure, has (0/−1) at 0.25 eV; (−1/−2) at 0.29 eV.", "At a charge of −2, it has 4 Ge at 2.02 to 2.07 Å, where Se had 3 Ge at 2.56 Å, and lies 0.3 Å off the site, and one Ge atom has moved 1.5 Å towards the defect's site. At a charge of −1, with one unpaired electron and 43% of the atoms' spin on one Ge, two Se, one C and one S, it has 4 Ge at 1.99 to 2.08 Å, where Se had 3 Ge at 2.56 Å, and lies 0.3 Å off the site, and one Ge atom has moved 1.5 Å towards the defect's site. At a charge of 0, it has 3 Ge at 1.81 to 2.01 Å, where Se had 3 Ge at 2.56 Å, and lies 0.5 Å off the site, and one Ge atom has moved 1.0 Å towards the defect's site.", "The defect's own relaxation in HSE06 gained 0.02 eV at 0, 0.06 eV at −1 and 0.02 eV at −2.", "The following capture's numbers are only for information, and aren't settled, since a carrier has a wide orbital, which so small a cell confines. At a charge of −1 the defect can capture an electron from the conduction-band bottom, which frees 1.01 eV. The atoms then move, by 2.5 amu^½ Å in mass-weighted distance, and give 0.16 eV to phonons, so the emission peaks at 0.84 eV. Of that relaxation, 0.05 eV is the correction for the cell's size, mostly for the ions' polarisation beyond it. The motion and its forces are only those within the cell. By the forces that set off that motion, the phonons' mean energy is 31 meV, and so the Huang–Rhys factor is 5.4. That makes the band 0.17 eV wide at half its height in the cold, and 0.23 eV at 300 K. The two states' parabolas cross 1.1 eV up, which is the classical barrier to capture without light. Any error in HSE06's gap passes into these energies.", "The charge −1 is stable by only 0.11 eV, which is within this method's error, so it may not be stable at all."], "on DD-RSH-CAM": ["Our DFT code then relaxed the perfect cell and four of the defect's structures in DD-RSH-CAM, on the same lattice but without dispersion forces. The perfect cell's atoms moved by up to 0.02 Å, which gained 0.01 eV, and the defect's structures were given the same moves beforehand. The valence-band top and the gap of 1.41 eV are DD-RSH-CAM's by our DFT code for the crystal's own cell, whose atoms were relaxed likewise, but on a k-mesh and with its symmetry kept. That hardly changed the gap. DD-RSH-CAM's share of exact exchange falls from 100% at short range to 8% at long range, which is the inverse of the crystal's electronic permittivity, and is half way between at 0.4 Å.", "A carrier is widely spread in the hybrid. In so small a cell such a hole's exchange with itself and the size correction tend to make its level too deep, and it may really be shallow.", "At each structure's end our DFT code searched for a lower electronic state, with the net spin free. The atoms were held in that search, so it can miss a state that is lower only once they have moved. For the states that count it found none more than 0.03 eV lower.", "With r²SCAN+rVV10, VASP also relaxed the states that are stable or nearly so in a larger supercell, of 144 atoms whose images lie 15.6 Å apart, and corrected them likewise. That changed their energies by +0.02 eV at 0, −0.08 eV at −1 and +0.01 eV at −2. In that cell they and the perfect crystal were last relaxed with four k-points in place of one, which by itself changed their energies by up to 0.03 eV, except that a state with a trapped or a widely spread carrier kept one, and takes that change from a state without it. DD-RSH-CAM wasn't run in that cell, and its energies at those charges are given the same changes. A still larger cell might move a level by up to as much again, either way. Any other charge takes the change of the nearest one that was repeated.", "As the Fermi level rises through the gap, the defect's charge goes from 0 to −1, then −2. (0/−1) lies 0.19 eV above the valence-band top and 1.23 eV below the conduction-band bottom. (−1/−2) lies 0.48 eV above the valence-band top and 0.93 eV below the conduction-band bottom. No positive state was found to be stable in the gap.", "Counting from the valence-band top, the study from r²SCAN+rVV10's energies, in HSE06's gap of 1.5 eV, has (0/−1) at 0.25 eV; (−1/−2) at 0.29 eV. That puts (0/−1) 1.20 eV and (−1/−2) 1.16 eV below HSE06's conduction-band bottom.", "At a charge of −2, it has 4 Ge at 2.02 to 2.07 Å, where Se had 3 Ge at 2.56 Å, and lies 0.3 Å off the site, and one Ge atom has moved 1.5 Å towards the defect's site. At a charge of −1, with one unpaired electron and 50% of the atoms' spin on three Ge, one C, three Se and one S, it has 4 Ge at 2.01 to 2.07 Å, where Se had 3 Ge at 2.56 Å, and lies 0.3 Å off the site, and one Ge atom has moved 1.5 Å towards the defect's site. At a charge of 0, it has 3 Ge at 1.82 to 2.02 Å, where Se had 3 Ge at 2.56 Å, and lies 0.5 Å off the site, and one Ge atom has moved 1.0 Å towards the defect's site.", "The defect's own relaxation in DD-RSH-CAM gained 0.02 eV at 0, 0.04 eV at −1 and 0.02 eV at −2. At a charge of −1 a carrier has a wide orbital, which in so small a cell gains up to 0.13 eV too much by exchange with itself, so it may be bound that much less.", "The following capture's numbers are only for information, and aren't settled, since a carrier has a wide orbital, which so small a cell confines. At a charge of −1 the defect can capture an electron from the conduction-band bottom, which frees 0.93 eV. The atoms then move, by 2.4 amu^½ Å in mass-weighted distance, and give 0.14 eV to phonons, so the emission peaks at 0.79 eV. Of that relaxation, 0.07 eV is the correction for the cell's size, mostly for the ions' polarisation beyond it. The motion and its forces are only those within the cell. They relax too little within the cell for the phonons' energy to be told from noise, but by a classical estimate the band is 0.20 eV wide at half its height at 300 K. As it came, that energy is 29 meV, for a Huang–Rhys factor of 4.7, which is only for information. The two states' parabolas cross 1.1 eV up, which is the classical barrier to capture without light. Any error in DD-RSH-CAM's gap passes into these energies."]}, "run_times": ["HSE06 single point, with a search for lower states, in our DFT code, 2 runs (64 atoms): 556 to 609 s each on 8 vCPUs (Intel Xeon).", "HSE06 relaxation, with a search for lower states, in our DFT code, 5 runs (64 atoms): 615 to 7,983 s each on 8 vCPUs (AMD EPYC, Intel Xeon).", "HSE06 band edges of the host in our DFT code, 2 runs (16 atoms): 51 to 62 s each on 16 vCPUs (AMD EPYC, Intel Xeon).", "HSE06 relaxation of the host's own cell in our DFT code (16 atoms): 236 s on 8 vCPUs (Intel Xeon).", "DD-RSH-CAM single point, with a search for lower states, in our DFT code, 2 runs (64 atoms): 285 to 1,499 s each on 8 vCPUs (Intel Xeon).", "DD-RSH-CAM relaxation, with a search for lower states, in our DFT code, 5 runs (64 atoms): 552 to 5,022 s each on 8 vCPUs (AMD EPYC, Intel Xeon).", "DD-RSH-CAM band edges of the host in our DFT code, 2 runs (16 atoms): 79 to 171 s each on 16 vCPUs (AMD EPYC, Intel Xeon).", "DD-RSH-CAM relaxation of the host's own cell in our DFT code (16 atoms): 495 s on 8 vCPUs (Intel Xeon).", "HSE06 single point of a reference in our DFT code, 2 runs (3 to 4 atoms): 16 to 19 s each on 8 vCPUs (AMD EPYC).", "r²SCAN+rVV10 single point, with a search for lower states, in our DFT code, 4 runs (64 atoms): 50 to 260 s each on 8 vCPUs (AMD EPYC, Intel Xeon).", "r²SCAN+rVV10 single point of a reference in our DFT code, 2 runs (3 to 4 atoms): 3 to 10 s each on 8 vCPUs (AMD EPYC, Intel Xeon)."]}